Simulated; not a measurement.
{"fragment": "SiI2N(C(CH3)(NCH3))(CH3)", "formula": "SiC4H9N2I2", "face": "IrSi(011)", "about": "Part of a network of reactions for the thermal atomic layer deposition of IrSi on itself. The slab was cut from the crystal at rev-vdW-DF2's lattice (a = 5.556, b = 3.295, c = 6.265 Å), and is 7.4 Å thick, with its lowest 50% of atoms held and Si outermost. In rev-vdW-DF2 it had the lowest surface energy, by only 1 to 3%, of 38 endings of 9 low-index faces that aren't polar, each in its smallest cell, at chemical potentials midway between those of the film's equilibria with its two neighbouring solids. In rev-vdW-DF2's tests of this slab with Cl, CO and an adatom, a finer k-mesh than the energies' moved an energy of adsorption by up to 0.03 eV (1.6%), and more held layers by 0.07 eV (4.1%), where the percentages are of those energies' mean size.", "method": "Plane-wave PAW DFT. rev-vdW-DF2 made the structures and vibrations, from starts that learned potentials proposed, and r²SCAN+rVV10, optB88-vdW and RPBE are single points on those structures. optB88-vdW is close kin to rev-vdW-DF2, so their agreement shows little, and RPBE has no dispersion, so it binds large fragments too weakly. A star marks what is adsorbed. Each fragment is alone in its cell on a clean face, where a film that grows is crowded and rough. Energies are electronic, with no zero-point energy unless they say so. The slab is Ir48Si48, with its lowest 48 atoms held, in a cell of 1.57 nm² by 25 Å, with a dipole correction. Its k-mesh is 2×2 shifted for structures and 2×2 shifted for energies, which are extrapolated from a Gaussian smearing of 0.2 eV. Each energy had a search for lower electronic states. rev-vdW-DF2's also tested for a magnet, and the other methods have spin only where it found one. Free molecules and solids were relaxed in rev-vdW-DF2 too, in cells and meshes of their own, and each method has one cutoff for them and the slab. Atoms count as bonded within 1.22 times the sum of their covalent radii plus 0.1 Å, and hollows of different stacking aren't told apart. Wavenumbers are with the slab held still, so by the reduced mass the stretch of a bond to one of its atoms is too low, by up to about half where that atom is much the lighter.", "search": "The learned potential PET-MAD relaxed 112 starts, which were made by docking it at random sites. It then tried 96 changes to the lowest. Another learned potential relaxed 144 more starts. DFT relaxed 5 of the proposed structures.", "known_errors": ["Against 9 binding energies of H, O and small molecules on Ru, Rh and Ir, derived from measurements, the mean absolute error was 0.33 eV (29% of the mean size) in rev-vdW-DF2, 0.49 (43%) in r²SCAN+rVV10, 0.33 (29%) in optB88-vdW and 0.29 (25%) in RPBE. In rev-vdW-DF2, all of them were too strong. RPBE's error is mostly that of NH₃ and two alkanes, which it binds too weakly or not at all. In rev-vdW-DF2, 7 differences between them of over 0.2 eV (0.61 on average) were 25% off, and 100% had the right sign. So rev-vdW-DF2 missed our pass mark (0.2 eV and 25%, with differences under 50% off and 85% right in sign). Trends between faces are barely tested. No measured case had a halogen, a precursor or a large ligand, or was on Mo or a compound.", "A random 75 early fragments were searched again, about three times as hard and from another seed. In rev-vdW-DF2 that found a state over 0.1 eV lower (3% of a mean formation energy) in 6 of them, by at most 0.8 eV. The larger ones among them had had about 50 to 65 starts on PET-MAD, where later ones have 112."], "first_starts_that_became_something_else_on_PET-MAD": {"SiIN(C(CH3)(NCH3))(CH3)* + I*": 42, "[CH3][N]1[C]2([CH3])[N]([CH3])[Si]12[I]* + I*": 7, "CH3CNCH3* + SiI2NCH3*": 6, "Me-amd* + SiI* + I*": 3, "others": 11}, "formation_energy_eV": {"reaction": "4 CH4(g) + 2 NH3(g) + SiH4(g) + 2 HI(g) → SiI2N(C(CH3)(NCH3))(CH3)* + 9.5 H2(g)", "rev-vdW-DF2": -0.59, "r²SCAN+rVV10": -0.44, "optB88-vdW": -0.72, "RPBE": 2.6, "range": "3.32 eV, 305% of their mean size (0.28 eV without RPBE)", "signs": "differ, but only by RPBE's"}, "in_rev-vdW-DF2": {"bonded": "N to 1 Si; Si to 1 Ir; I to 1 Si", "bonds_to_the_slab_Å": {"N5–Si(s)": [1.87], "Si16–Ir(s)": [2.27], "I17–Si(s)": [2.85]}, "own_bonds_Å": {"C1–N5": 1.47, "N5–C6": 1.33, "C6–C7": 1.5, "C6–N11": 1.35, "N11–C12": 1.47, "N11–Si16": 1.83, "Si16–I17": 2.69, "Si16–I18": 2.54}, "bader_charge_e": 0.13, "bader_charges_e": {"C1": 0.3, "N5": -1.39, "C6": 1.03, "C7": 0.01, "N11": -1.42, "C12": 0.31, "Si16": 1.76, "I17": -0.38, "I18": -0.41}, "work_function_eV": {"clean": 4.95, "with_it": 3.9}, "d_band_centre_of_the_bonded_atoms_when_clean_eV": -2.08, "largest_move_of_a_slab_atom_Å": 0.26, "poses_and_their_eV_above_it_on_the_structures_mesh": [["N to 1 Si; Si to 1 Ir; I to 1 Si", 0.0], ["N to 1 Si; Si to 1 Ir", 0.18], ["N to 1 Si (×2); C to 1 Ir; Si to 1 Ir and 1 Si", 0.28]], "structure_Å": "C1 0.00 0.00 2.41; H2 0.28 1.06 2.48; H3 -0.80 -0.10 1.66; H4 -0.40 -0.35 3.37; N5 1.13 -0.84 1.99; C6 2.15 -1.04 2.82; C7 2.35 -0.15 4.01; H8 1.40 0.00 4.53; H9 2.69 0.85 3.66; H10 3.08 -0.55 4.71; N11 3.01 -2.06 2.58; C12 4.39 -1.97 3.09; H13 4.49 -2.42 4.09; H14 4.71 -0.92 3.10; H15 5.06 -2.49 2.39; Si16 2.44 -3.53 1.66; I17 0.10 -4.10 2.87; I18 3.74 -5.35 2.86; Si(s) 1.29 -1.12 0.15; Ir(s) 2.02 -3.36 -0.56; Si(s) -0.02 -4.56 0.06"}, "doubts": ["Some of these results are doubtful; see the notes after them."], "notes_on_the_results": {"doubts": ["In DFT 2 of its 5 starts didn't stay whole, and the lowest of those became CH3CNCH3* + SiINCH3* + I*, so this minimum may be a high and short-lived one, whose energy is no guide to how strongly the face binds it."]}, "run_times": ["a search for a fragment's poses with the learned potential PET-MAD (114 atoms): 1,028 s on 16 vCPUs (Intel Xeon).", "relaxations with a learned potential, and not DFT (114 atoms): 25 s on one shared H100.", "rev-vdW-DF2 relaxation of a slab, 6 runs (96 to 114 atoms): 55 to 1,756 s each on 16 vCPUs (AMD EPYC, Intel Xeon).", "rev-vdW-DF2 single point on a slab, with a search for lower electronic states, 3 runs (96 to 114 atoms): 29 to 391 s each on 16 vCPUs (AMD EPYC).", "r²SCAN+rVV10 single point on a slab, with a search for lower electronic states, 2 runs (96 to 114 atoms): 116 to 290 s each on 16 vCPUs (AMD EPYC, Intel Xeon).", "optB88-vdW single point on a slab, with a search for lower electronic states, 2 runs (96 to 114 atoms): 31 to 54 s each on 16 vCPUs (AMD EPYC).", "RPBE single point on a slab, with a search for lower electronic states, 2 runs (96 to 114 atoms): 21 to 145 s each on 16 vCPUs (AMD EPYC, Intel Xeon).", "rev-vdW-DF2 force constants of an adsorbate by finite differences in the DFT code, 3 runs (114 atoms): 976 to 1,416 s each on 16 vCPUs (AMD EPYC, Intel Xeon)."]}